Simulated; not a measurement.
{"formula": "Bi2AsP", "space_group": "R3m", "property": "orbital make-up of the electronic states", "method": {"name": "r²SCAN+rVV10, with Löwdin's projections of the states", "program": "our DFT code", "known_error": "In our tests on 61 crystals, our DFT code and VASP agreed within 0.05 eV on a centre and 1 point on a share nine times in ten, but another choice of orbitals often changes a share by 10 to 60% of itself, and typically moves a centre by 0.1 eV, or by 0.3 for an early metal's d and 0.7 for a metal's p."}, "notes": ["Our DFT code projects the states on free atoms' orbitals, made orthogonal by Löwdin's method, and our own script averages over energy, so counts and shares are approximate.", "A shell's centre is the mean energy of the middle 80% of its filled states, over all its element's atoms, and its marks are the means around their 10% and 90% points. Its count includes its share of the bonds, so a formally empty shell has one too.", "Energies are from the Fermi level, and states are counted down to −17 eV. A shell may have gaps between its marks, so its centre is a mean and needn't be a level. Weight in a distant band can pull a mark far out, and the centre too.", "Densities of states are of both spins, and are converged to about 5%, except beside narrow peaks and in dips. Those at the Fermi level are averaged over about 0.1 eV, so beside a steep edge they take in its tail.", "The rest of the states lies in shells that aren't named, such as most elements' outer s, or in no orbital, as between the atoms.", "These states are calculated without spin–orbit coupling, which would split Bi 6p."], "structure": {"cell": {"a": 4.026, "c": 24.193}, "sites": [["Bi", "3a", 0, 0, 0], ["Bi", "3a", 0, 0, 0.1705], ["As", "3a", 0, 0, 0.5669], ["P", "3a", 0, 0, 0.3911]], "relaxed_in": "r²SCAN+rVV10", "starting_structure": "a calculated one from the Alexandria database"}, "values": {"filled_shells": {"Bi 6s": {"electrons_per_atom": 1.9, "centre_eV": -11.13, "lower_mark_eV": -13.5, "upper_mark_eV": -5.2}, "Bi 6p": {"electrons_per_atom": 2.7, "centre_eV": -3.8, "lower_mark_eV": null, "upper_mark_eV": -1.6}, "As 4s": {"electrons_per_atom": 1.8, "centre_eV": -10.9, "lower_mark_eV": -13.5, "upper_mark_eV": -6.3}, "As 4p": {"electrons_per_atom": 3.5, "centre_eV": -3.15, "lower_mark_eV": -7.6, "upper_mark_eV": -1.3}, "P 3p": {"electrons_per_atom": 3.6, "centre_eV": -2.91, "lower_mark_eV": -6.9, "upper_mark_eV": -1.1}}, "states_at_the_fermi_level_per_eV_per_atom": 0.1, "mean_states_per_eV_per_atom_in_ranges_from_the_fermi_level": {"−1.5 to 0 eV": 0.29, "−0.3 to 0 eV": 0.12, "0 to 0.3 eV": 0.078, "0 to 1.5 eV": 0.4}, "shares_at_the_fermi_level_percent": {"P 3p": 29, "Bi 6p": 27, "As 4p": 24, "Bi 6s": 10, "As 4s": 4, "the rest": 6}, "states_at_the_fermi_level_per_eV_per_atom_of_its_element": {"Bi 6s": 0.021, "Bi 6p": 0.056, "As 4s": 0.015, "As 4p": 0.099, "P 3p": 0.12}}, "ground_state": {"method": "r²SCAN+rVV10", "program": "our DFT code", "energy_above_hull_meV_per_atom": 94, "magnetic_order": "none"}, "notes_on_the_results": {"notes": ["Part of Bi 6p lies far down, among the s bands, which pull its lower mark down to −9.7 eV, so that isn't given as a value.", "Within 1.5 eV of the Fermi level the density of states, per eV and atom and averaged over about 0.1 eV, is highest (0.70) at the upper end of that range. Within 1.5 eV of the Fermi level it is lowest (0.071) at +0.10 eV.", "The remaining notes are on the crystal's structure and ground state.", "Spin–orbit coupling takes the ground state's density of states at the Fermi level from 0.10 to 0.14 per eV per atom."]}, "run_times": {"this_property": ["Our DFT code, r²SCAN+rVV10 single point with density of states (4 atoms, 10×10×10 k-mesh, 19×19×19 k-mesh for the density of states): 47 s on 16 vCPUs (Intel Xeon)."]}}